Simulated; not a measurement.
{"formula": "MoO3", "space_group": "Pc", "property": "relaxed structure and formation energy", "method": {"name": "r²SCAN+rVV10", "program": "dft", "known_error": "On layered crystals in our tests, it missed measured formation enthalpies by 0.08 eV per atom and volumes by 1.9% on average. Its competing phases and elements may have used any of our builds. Put on one zero, their energies agreed within 0.13 meV per atom in nine of ten, but about one magnetic run in fifty ended in another state."}, "notes": ["The hull is built from a list of measured and predicted phases of these elements, in the same method. Most of those were relaxed by a learned potential and then loosely by DFT, which in a few left the potential's cell as it was.", "In our tests the cohesive energies of 22 transition metals missed by 0.4 eV per atom on average, and a compound carries its elements' errors in proportion.", "A label such as Mo1 counts that element's sites, in the structure's order.", "The formation energy is relative to bcc Mo and O₂ molecules.", "The gap in r²SCAN+rVV10 is typically 20 to 30% too narrow, by our tests."], "caution": "Some of these results are doubtful; see the notes after them.", "values": {"formation_energy_eV_per_atom": -2.015, "energy_above_hull_meV_per_atom": 79, "cohesive_energy_eV_per_atom": 5.65, "band_gap_eV": 1.56, "gap_is_direct": true, "least_direct_gap_eV": 1.56, "density_g_per_cm3": 4.76, "volume_Å3_per_atom": 12.57, "magnetic_order": "none", "dimensions_of_bonding": 2, "is_polar": true, "nearest_neighbours_Å": {"Mo–O": 1.69}, "neighbours": {"Mo1": "6 O (3 at 1.69 to 1.81, 2 at 2.03 to 2.06 and 1 at 2.42 Å) [MoO₆ octahedron, uneven bonds, angles 75 to 105°]", "Mo2": "5 O at 1.69 to 2.04 Å [MoO₅ square pyramid]", "O1 and O5": "2 Mo (1 at 1.80 to 1.81 and 1 at 2.03 to 2.04 Å) (130 to 154° apart)", "O2": "2 Mo at 1.80 and 2.06 Å (129° apart)", "O3": "2 Mo at 1.69 and 2.42 Å (140° apart)", "O4": "2 Mo at 1.79 and 2.00 Å (162° apart)", "O6": "1 Mo at 1.69 Å"}, "shortest_distances_of_other_pairs_Å": {"Mo–Mo": 3.48}, "lowest_mixture_of_other_formulas": [{"formula": "Mo9O26", "space_group": "C2/c", "share_of_atoms": 0.972, "formation_energy_eV_per_atom": -2.108, "structure_is_from": "the Materials Project"}, {"formula": "O2", "space_group": "C2/m", "share_of_atoms": 0.028, "formation_energy_eV_per_atom": -0.068, "structure_is_from": "the Materials Project"}], "energy_above_that_mixture_meV_per_atom": 37}, "measured": ["Measured on MoO3 (orthorhombic layer structure, Pbnm, Pnma): band gap 3.05 eV (298 K).", "Measured on MoO3 (orthorhombic alpha-MoO3, Pnma): band gap 3.2 eV.", "Measured on MoO3 (rhombic, Pnma): cohesive energy 5.5367 eV per atom (0 K).", "Measured on MoO3 (orthorhombic, Pnma): cohesive energy 2136 kJ/mol (atomization energy at 0 K).", "Measured on MoO3 (orthorhombic, Pnma): density 4.6 g/cm³.", "Measured on MoO3 (Pnma): density 4.7 g/cm³ (298 K).", "Measured on MoO3 (rhombic, Pnma): density 4.7 g/cm³.", "Measured on MoO3 (molybdite, Pnma): formation enthalpy -745.2 kJ/mol (298 K).", "Measured on MoO3 (orthorhombic MoO3 type, Pnma): formation enthalpy -180.3 kcal/mol (298 K).", "Measured on MoO3 (Pnma): formation enthalpy -1.929 eV/atom (powder, combustion calorimetry).", "Measured on MoO3 (orthorhombic alpha-MoO3, Pnma): smallest direct gap 3.2 eV (nanostructure, diffuse reflectance spectroscopy).", "Measured on MoO3 (Pnma): volume 12.69 Å³/atom (diffraction)."], "structure": {"cell": {"a": 8.363, "b": 4.878, "c": 5.328, "beta": 112.34}, "sites": [["Mo", "2a", 0, 0.23, 0], ["Mo", "2a", 0.4989, 0.2696, 0.2446], ["O", "2a", -0.024, 0.5398, 0.1695], ["O", "2a", 0.107, -0.0299, 0.8019], ["O", "2a", 0.2937, 0.39, 0.1203], ["O", "2a", 0.482, 0.0244, 0.9339], ["O", "2a", 0.6026, 0.5064, 1.0299], ["O", "2a", 0.8024, 0.0815, 0.8817]], "relaxed_in": "r²SCAN+rVV10", "before_relaxation": {"source": "a calculated one from the Materials Project", "space_group": "Pc", "cell": {"a": 9.19, "b": 5.204, "c": 5.321, "beta": 106.22}, "sites": [["Mo", "2a", 0, 0.2316, 0], ["Mo", "2a", 0.4851, 0.2638, 0.2243], ["O", "2a", 0.0079, 0.47, 0.2659], ["O", "2a", 0.0744, 0.0416, 0.7343], ["O", "2a", 0.2945, 0.3285, 0.1338], ["O", "2a", 0.5025, 0.0079, 0.9564], ["O", "2a", 0.5613, 0.4959, 0.9877], ["O", "2a", 0.8115, 0.1573, 0.8975]]}}, "notes_on_the_results": {"notes": ["DFT reaches this structure both by itself and after a learned potential has taken the relaxation's first steps. No distortion of lower symmetry was looked for, except any that an order of spins or orbitals brings, so the crystal may be unstable against one.", "In a separate calculation of its elastic constants at 0 K, a strain lowered the structure's energy, so it came out mechanically unstable. These values are for it undistorted.", "The crystal's relaxation moved far from the starting structure.", "Through its 6 O, Mo1 shares corners with 5 Mo (Mo–O–Mo 129 to 154°). Through its 5 O, Mo2 shares corners with 5 Mo (Mo–O–Mo 130 to 162°).", "The strongest bonds, judged by their lengths, form layers, and the shortest contact between those is O–O at 2.81 Å.", "The crystal lies 79 meV per atom above another structure of this formula, in space group P2_1/c. That structure has a formation energy of −2.094 eV per atom and 12.6 Å³ per atom, and is listed with 16 atoms in its primitive cell. On its own mesh of k-points, that structure's gap is 2.3 eV in r²SCAN+rVV10.", "Another structure of this formula, a measured one (COD 9014987) in space group Pnma, lies 55 meV per atom below the crystal.", "No moments survive from a start with parallel spins.", "The band gap is direct, at Γ. The valence bands are as high at the zone-boundary point k = (0.5, 0, 0), to within 0.01 eV. Here k is in the reciprocal axes of the conventional cell."]}, "run_times": {"relaxation_and_ground_state": ["The learned potential PET-MAD, first guess at the structure, which DFT may not use (16 atoms): 16 s on 4 vCPUs (Intel Xeon).", "r²SCAN+rVV10 single point, 2 runs (16 atoms, spin-polarised): 22 s (48 k-points) and 22 s (36 k-points) on 4 vCPUs (AMD EPYC).", "r²SCAN+rVV10 relaxation, 4 runs (16 atoms): from 9 s (48 k-points, 6 steps) to 13 s (48 k-points, 11 steps) on 16 vCPUs (AMD EPYC), summing to 45 s.", "r²SCAN+rVV10 single point with band energies (16 atoms, 48 k-points, bands at 113 k-points): 10 s on 16 vCPUs (AMD EPYC).", "r²SCAN+rVV10 single point with band energies, 2 runs (16 atoms, 48 k-points): 9 s (bands at 25 k-points) and 12 s (bands at 10 k-points) on 4 vCPUs (AMD EPYC).", "Together these used 20 vCPU-minutes."]}}